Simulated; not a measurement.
{"formula": "CuAuGa2S4", "space_group": "I-4", "property": "spin–orbit splittings at the band edges", "method": {"name": "r²SCAN with spin–orbit coupling", "program": "dft", "known_error": "In our tests on 11 semiconductors with no atom heavier than tellurium, r²SCAN's split-off energies were typically 5% under the measured ones (in Carrier and Wei, arXiv:cond-mat/0403409), while its gaps are usually too narrow, and its spin splittings have had only one test against measurement (Sakano et al., arXiv:1205.3005)."}, "notes": ["The bands, and so the gap, were made self-consistent with spin–orbit coupling, with no atom moved.", "Coordinates of k are in the reciprocal axes of the conventional cell.", "The remaining notes are on the crystal's structure and ground state.", "r²SCAN puts Cu's and Ag's filled d levels too high, so such a compound's gap is typically 0.6 to 1.1 eV too narrow, and can close."], "caution": "Some of these results are doubtful; see the notes after them.", "values": {"r²SCAN_gap_without_the_coupling_eV": 0.81, "r²SCAN_gap_with_the_coupling_eV": 0.77, "valence_top_at": "near k = (0.02, 0, 0)", "conduction_bottom_at": "Γ", "valence_spin_splitting_meV": 9, "valence_spin_splitting_coefficient_α_eV_Å": 0.19, "conduction_spin_splitting_meV": 0, "conduction_spin_splitting_coefficient_α_eV_Å": 0.11}, "structure": {"cell": {"a": 5.471, "c": 10.604}, "sites": [["Cu", "2a", 0, 0, 0], ["Au", "2c", 0, 0.5, 0.25], ["Ga", "2b", 0, 0, 0.5], ["Ga", "2d", 0, 0.5, 0.75], ["S", "8g", 0.2348, 0.2662, 0.882]], "relaxed_in": "r²SCAN", "starting_structure": "a calculated one from the Open Quantum Materials Database"}, "ground_state": {"method": "r²SCAN", "program": "dft", "energy_above_hull_meV_per_atom": 60, "magnetic_order": "none"}, "notes_on_the_results": {"notes": ["r²SCAN's gap with the coupling, 0.77 eV, is well under HSE06's with spin–orbit coupling, 1.59, which can make the spin splittings many times too large.", "Without the coupling, the valence edge at Γ has three levels within 152 meV. With it, the second pair of levels there lies 153 meV lower than the first, and the third 215 meV lower. The closest fit to one threefold level has a split-off energy of 117 meV, with the reverse of the coupling's sign in p orbitals. That doesn't count as a value, since unrelated levels can fit an energy so far under their spread by chance.", "Without the coupling, the conduction edge isn't a threefold level that lies clear of the other bands, so it gets no split-off energy.", "Spins at the valence edge: the band's two branches lie 8.9 meV apart. The edge lies 0.024 Å⁻¹ from Γ, where time reversal makes them meet, and 2.0 meV higher than the band there. Near Γ they part by 2αk, with a linear coefficient α of 0.19 eV Å across [0 0 1] and next to nothing along it. The spins turn the opposite way to k as k goes round the point, in Dresselhaus's pattern. Their component along any one axis makes up at most 50% of their squared length, with each direction of k weighted by its splitting squared. Rashba's pattern makes up 0% of the spins' squared length, with the same weights.", "Spins at the conduction edge: the band's two branches lie within 1 meV of each other. Near Γ they part by 2αk, with a linear coefficient α of 0.11 eV Å across [0 0 1] and next to nothing along it. The spins turn the opposite way to k as k goes round the point, in Dresselhaus's pattern. Their component along any one axis makes up at most 50% of their squared length, with each direction of k weighted by its splitting squared. Rashba's pattern makes up 0% of the spins' squared length, with the same weights."]}, "run_times": {"this_property": ["r²SCAN+SOC single point with band energies (8 atoms, 5×5×5 k-mesh, with a search for the band edges over many further k-points): 22 s on 16 vCPUs (AMD EPYC)."]}}